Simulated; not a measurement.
{"formula": "Ag2ScTi2S6", "space_group": "P-31m", "property": "relaxed structure and formation energy", "method": {"name": "r²SCAN", "program": "dft", "known_error": "On compounds other than oxides and halides in our tests, it missed measured formation enthalpies by 0.06 eV per atom and volumes by 1.6% on average. Its competing phases and elements may have used any of our builds. Put on one zero, their energies agreed within 0.13 meV per atom in nine of ten, but about one magnetic run in fifty ended in another state."}, "notes": ["A learned potential took the relaxation's first steps, and DFT finished it. No distortion of lower symmetry was looked for, except any that an order of spins or orbitals brings, so the crystal may be unstable against one.", "The hull is built from a list of measured and predicted phases of these elements, in the same method. Most of those were relaxed by a learned potential and then loosely by DFT, which in a few left the potential's cell as it was.", "In our tests the cohesive energies of 22 transition metals missed by 0.4 eV per atom on average, and a compound carries its elements' errors in proportion.", "The states at the Fermi level are averaged over about 0.1 eV.", "Our list of phases has no other structure of this formula, so none was compared.", "Without a U, r²SCAN can turn an insulating sulfide or selenide with moments into a metal, as r²SCAN did GaV₄S₈ in our tests, though most such metals had no gap in HSE06 either."], "caution": "Some of these results are doubtful; see the notes after them.", "values": {"formation_energy_eV_per_atom": -1.296, "energy_above_hull_meV_per_atom": 47, "cohesive_energy_eV_per_atom": 4.65, "band_gap_eV": 0.0, "states_at_fermi_level_per_eV_per_atom": 0.45, "unenhanced_sommerfeld_coefficient_mJ_per_K2_per_mol_of_atoms": 1.07, "density_g_per_cm3": 4.26, "volume_Å3_per_atom": 19.43, "magnetic_order": "antiferromagnetic", "kind_of_order_is_decided_in_this_method": true, "net_moment_μB_per_formula_unit": 0.0, "dimensions_of_bonding": 3, "is_polar": false, "nearest_neighbours_Å": {"Ti–S": 2.48, "Sc–S": 2.55, "Ag–S": 2.73}, "neighbours": {"Ag": "6 S at 2.73 Å and 2 Ti at 3.23 Å [AgS₆ octahedron, angles 81 to 101°]", "Sc": "6 S at 2.55 Å [ScS₆ octahedron]", "Ti": "6 S at 2.48 Å and 2 Ag at 3.23 Å [TiS₆ octahedron]", "S": "2 Ti at 2.48 Å, 1 Sc at 2.55 Å and 2 Ag at 2.73 Å"}, "shortest_distances_of_other_pairs_Å": {"Ag–Ag": 3.57, "Sc–Ti": 3.57, "Ti–Ti": 3.57}, "lowest_mixture_of_other_formulas": [{"formula": "AgScTiS4", "space_group": "Imma", "share_of_atoms": 0.636, "formation_energy_eV_per_atom": -1.467, "structure_is_from": "Alexandria"}, {"formula": "AgTi4S8", "space_group": "C2/m", "share_of_atoms": 0.295, "formation_energy_eV_per_atom": -1.387, "structure_is_by_analogy": true}, {"formula": "Ag", "share_of_atoms": 0.068}], "energy_above_that_mixture_meV_per_atom": 47}, "structure": {"cell": {"a": 6.182, "c": 6.459}, "sites": [["Ag", "2c", "1/3", "2/3", 0], ["Sc", "1b", 0, 0, 0.5], ["Ti", "2d", "1/3", "2/3", 0.5], ["S", "6k", 0.3422, 0, 0.2808]], "relaxed_in": "r²SCAN", "before_relaxation": {"source": "a calculated one from the Alexandria database", "space_group": "P-31m", "cell": {"a": 6.171, "c": 6.511}, "sites": [["Ag", "2c", "1/3", "2/3", 0], ["Sc", "1b", 0, 0, 0.5], ["Ti", "2d", "1/3", "2/3", 0.5], ["S", "6k", 0.3421, 0, 0.2808]]}}, "notes_on_the_results": {"notes": ["Through its 6 S, Ag shares faces with 2 Ti, edges with 3 Ag, and corners with 6 Sc and 6 Ti. Through its 6 S, Sc shares edges with 6 Ti, and corners with 12 Ag. Through its 6 S, Ti shares faces with 2 Ag, edges with 3 Sc and 3 Ti, and corners with 6 Ag.", "The formation energy is relative to fcc Ag, hcp Sc (ferromagnetic in r²SCAN, unlike the real metal; the moments lower that metal by about 40 meV per Sc atom), ω-Ti (lower in r²SCAN than its usual form) and orthorhombic S₈.", "DFT often gives a metal weak moments that the real one lacks, so this one's may not be real.", "Its Fermi level lies about 0.3 eV above a gap of about 0.6 eV, with 2 electrons between them for every 22 atoms."]}, "run_times": {"relaxation_and_ground_state": ["The learned potential PET-MAD, first guess at the structure, which DFT may not use (11 atoms): 12 s on 4 vCPUs (AMD EPYC).", "r²SCAN single point, 4 runs (11 atoms): from 12 s (5×5×5 k-mesh, spin-polarised, light settings) to 23 s (288 k-points, spin-polarised, light settings) on 4 vCPUs (AMD EPYC), summing to 62 s.", "r²SCAN single point, 14 runs (spin-polarised): from 8 s (11 atoms, 294 k-points, light settings) to 34 s (22 atoms, 162 k-points, light settings) on 16 vCPUs (AMD EPYC), summing to 4.1 min.", "r²SCAN relaxation (11 atoms, 6×6×6 k-mesh, spin-polarised, 4 steps): 11 s on 16 vCPUs (AMD EPYC).", "r²SCAN single point, 4 runs (spin-polarised, light settings): from 22 s (22 atoms, 147 k-points) to 46 s (11 atoms, 294 k-points) on 16 vCPUs (AMD EPYC), summing to 2.5 min.", "r²SCAN single point with band energies (22 atoms, 256 k-points, bands at 86 k-points, spin-polarised): 50 s on 16 vCPUs (AMD EPYC).", "Together these used 2.1 vCPU-hours."]}}